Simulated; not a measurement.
{"formula": "BaAl2Ge2O8", "space_group": "C2/c", "property": "band gap under pressure", "method": {"name": "r²SCAN, from cells of slightly less and more volume with the shape and atoms relaxed, at 0 K", "program": "dft", "known_error": "In our tests of r²SCAN on nine mostly stiff crystals without moments, the gap's dE/d ln V was on average 1.0 eV from the measured one and its dE/dP 7 meV per GPa, though a soft crystal's error per GPa can be many times that."}, "notes": ["The remaining notes are on the crystal's structure and ground state.", "A real form can lie above another if it is made at high pressure or temperature. DFT can also misrank two forms, as r²SCAN puts rutile above anatase, and hcp Co above bcc.", "The gap in r²SCAN is typically 20 to 30% too narrow, by our tests."], "caution": "Some of these results are doubtful; see the notes after them.", "values": {"gap_slope_with_pressure_meV_per_GPa": null, "gap_slope_with_log_volume_eV": null, "least_direct_gap_slope_with_log_volume_eV": -3.72, "hydrostatic_bulk_modulus_GPa": 78.7}, "structure": {"cell": {"a": 13.64, "b": 13.405, "c": 8.829, "beta": 100.95}, "sites": [["Ba", "8f", 0.1843, 0.2497, 0.2112], ["Al", "8f", 0.0769, 0.1308, 0.5255], ["Al", "8f", 0.1367, 0.4305, 0.8914], ["Ge", "8f", 0.0769, 0.3677, 0.5228], ["Ge", "8f", 0.1389, 0.0693, 0.8946], ["O", "8f", 0.0518, 0.3742, 0.9916], ["O", "8f", 0.0524, 0.1238, 0.9919], ["O", "8f", 0.1053, 0.2489, 0.4606], ["O", "8f", 0.1226, 0.4408, 0.3889], ["O", "8f", 0.1267, 0.059, 0.3921], ["O", "8f", 0.142, 0.1192, 0.7142], ["O", "8f", 0.1425, 0.3809, 0.7107], ["O", "8f", 0.249, 0.3826, 0.9987]], "relaxed_in": "r²SCAN", "starting_structure": "a measured one from the Crystallography Open Database"}, "ground_state": {"method": "r²SCAN", "program": "dft", "energy_above_hull_meV_per_atom": 8, "band_gap_eV": 4.76, "magnetic_order": "none"}, "notes_on_the_results": {"notes": ["With 2% less and more volume (steps of 0.02 in ln V), and the shape and atoms relaxed, the pressure changes by +1.60 and −1.55 GPa, which is a bulk modulus of 78.7 GPa. Each 1% of volume changes a by 0.31%, b by 0.27% and c by 0.41%, and the angles too.", "The r²SCAN gap changes by +73 meV when squeezed and by −82 meV when stretched. Those make no single slope. The squeezed side alone gives a dE/d ln V of −3.64 eV and the stretched side −4.11, and neither counts as a result.", "The least direct gap changes by +71 meV when squeezed and by −78 meV when stretched, so its dE/d ln V is −3.72 eV and its dE/dP is 47.2 meV per GPa.", "The remaining notes are on the crystal's structure and ground state.", "The crystal lies 8 meV per atom above another structure of this formula, one built by analogy with a form of BaAl₂Si₂O₈, in space group P2_1/c."]}, "run_times": {"this_property": ["r²SCAN relaxation in a fixed cell, 9 runs (52 atoms, 54 k-points): from 31 s (1 step) to 1.8 min (5 steps) on 16 vCPUs (AMD EPYC), summing to 9.6 min.", "r²SCAN single point with band energies, 3 runs (52 atoms, bands at 31 k-points): from 29 s (12 k-points) to 35 s (18 k-points) on 16 vCPUs (AMD EPYC), summing to 95 s.", "Together these used 3.0 vCPU-hours."]}}